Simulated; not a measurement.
{"formula": "La2Hf2O5Te2", "space_group": "I4/mmm", "property": "infrared spectrum", "method": {"name": "r²SCAN+rVV10, from the harmonic vibrations at Γ and the Born charges, with the response to a field in r²SCAN", "program": "dft", "known_error": "In our tests of r²SCAN on 200 measured infrared and Raman lines of 41 crystals, half of the frequencies were within 1.6% and nine in ten within 7%, soft ones worst, but no intensity was compared with a measurement."}, "notes": ["By symmetry, the optical modes are 4A1g + B1g + 5Eg, seen in Raman spectra alone; 4A2u + 5Eu, seen in infrared spectra alone; and B2u, seen in neither.", "Only a few kinds of bond are examined in naming a mode's motion, so it may also stretch others.", "The lines are at their harmonic, transverse frequencies. Stability away from Γ wasn't calculated. Intensities are areas, averaged over directions and for a mole of the formula as it's written. A relative one has the largest as 100, and is null where symmetry forbids the line. Brackets give the direction of the field that is absorbed. Only the main shares of the kinetic energy are given.", "The values leave out spin–orbit coupling.", "The remaining notes are on the crystal's structure and ground state.", "The gap in r²SCAN+rVV10 is typically 20 to 30% too narrow, by our tests.", "With spin–orbit coupling a gap in r²SCAN+rVV10 is usually too narrow, so it needn't be nearer the real one than the gap without."], "caution": "Some of these results are doubtful; see the notes after them.", "values": {"infrared_active_lines": 9, "strongest_line_cm-1": 261, "its_intensity_km_per_mol": 4040, "total_intensity_km_per_mol": 13240, "highest_polar_longitudinal_frequency_cm-1": 966, "lines": [{"frequency_cm-1": 36, "symmetry": "Eg", "relative_intensity": null, "raman_active": true, "kinetic_energy": "Hf 36%, La 32%, Te 25%"}, {"frequency_cm-1": 73, "symmetry": "A1g", "relative_intensity": null, "raman_active": true, "kinetic_energy": "Te 49%, La 46%"}, {"frequency_cm-1": 93, "symmetry": "Eu (⊥ c)", "relative_intensity": 0, "raman_active": false, "kinetic_energy": "Hf 46%, Te 42%"}, {"frequency_cm-1": 93, "symmetry": "A2u (∥ c)", "relative_intensity": 3, "raman_active": false, "kinetic_energy": "Te 60%, Hf 39%"}, {"frequency_cm-1": 100, "symmetry": "Eg", "relative_intensity": null, "raman_active": true, "kinetic_energy": "Hf 50%, Te 40%"}, {"frequency_cm-1": 150, "symmetry": "A1g", "relative_intensity": null, "raman_active": true, "kinetic_energy": "Te 51%, La 42%"}, {"frequency_cm-1": 152, "symmetry": "A2u (∥ c)", "relative_intensity": 2, "raman_active": false, "kinetic_energy": "La 70%, Hf 16%"}, {"frequency_cm-1": 153, "symmetry": "Eu (⊥ c)", "relative_intensity": 11, "raman_active": false, "kinetic_energy": "La 63%, Te 31%"}, {"frequency_cm-1": 157, "symmetry": "Eg", "relative_intensity": null, "raman_active": true, "kinetic_energy": "La 60%, Te 34%"}, {"frequency_cm-1": 195, "symmetry": "Eu (⊥ c)", "relative_intensity": 0, "raman_active": false, "kinetic_energy": "O 95%"}, {"frequency_cm-1": 220, "symmetry": "A1g", "relative_intensity": null, "raman_active": true, "kinetic_energy": "Hf 84%"}, {"frequency_cm-1": 261, "symmetry": "Eg", "relative_intensity": null, "raman_active": true, "kinetic_energy": "O 91%"}, {"frequency_cm-1": 261, "symmetry": "Eu (⊥ c)", "relative_intensity": 100, "raman_active": false, "kinetic_energy": "O 91%"}, {"frequency_cm-1": 290, "symmetry": "B2u", "relative_intensity": null, "raman_active": false, "kinetic_energy": "O 100%"}, {"frequency_cm-1": 296, "symmetry": "B1g", "relative_intensity": null, "raman_active": true, "kinetic_energy": "O 100%"}, {"frequency_cm-1": 382, "symmetry": "A2u (∥ c)", "relative_intensity": 48, "raman_active": false, "kinetic_energy": "O 92%"}, {"frequency_cm-1": 470, "symmetry": "A1g", "relative_intensity": null, "raman_active": true, "kinetic_energy": "O 86%"}, {"frequency_cm-1": 482, "symmetry": "Eu (⊥ c)", "relative_intensity": 63, "raman_active": false, "kinetic_energy": "O 99%", "motion": "stretches Hf–O"}, {"frequency_cm-1": 483, "symmetry": "Eg", "relative_intensity": null, "raman_active": true, "kinetic_energy": "O 99%", "motion": "stretches Hf–O"}, {"frequency_cm-1": 864, "symmetry": "A2u (∥ c)", "relative_intensity": 99, "raman_active": false, "kinetic_energy": "O 97%", "motion": "stretches Hf–O"}]}, "structure": {"cell": {"a": 4.088, "c": 26.786}, "sites": [["La", "4e", 0, 0, 0.3509], ["Hf", "4e", 0, 0, 0.0719], ["O", "2a", 0, 0, 0], ["O", "8g", 0, 0.5, 0.0897], ["Te", "4e", 0, 0, 0.1998]], "relaxed_in": "r²SCAN+rVV10", "starting_structure": "a calculated one from the Alexandria database"}, "ground_state": {"method": "r²SCAN+rVV10", "program": "dft", "energy_above_hull_meV_per_atom": 104, "magnetic_order": "none"}, "notes_on_the_results": {"notes": ["The second strongest line, at 864 cm⁻¹, is 99% as strong as the strongest, so a small error could make them change places.", "The Born charges, as means over directions and each element's atoms, are 3.77 for La, 5.86 for Hf, −3.00 for O and −2.14 for Te. A line's dipole needn't follow from the mean Born charges, since their principal values run from 2.75 to 4.28 for La, from −8.31 to −0.90 for O and from −2.48 to −1.45 for Te."]}, "run_times": {"this_property": ["r²SCAN+rVV10 finite-difference Γ-point phonons with their ground state (11 atoms, 81 k-points): 43 s on 16 vCPUs (Intel Xeon).", "r²SCAN DFPT permittivity and Born charges with their ground state (11 atoms, 81 k-points, further k-points of its own for the field's response): 53 s on 16 vCPUs (Intel Xeon).", "Together these used 26 vCPU-minutes."]}}